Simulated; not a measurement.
{"formula": "Bi2GeTe4", "space_group": "R-3m", "property": "vacancy", "of": {"defect": "Bi vacancy", "ends_as": "Ge on Bi's site, 4.5 Å from a vacancy of Ge", "charge": 0}, "method": {"name": "r²SCAN+rVV10 supercell, relaxed in a fixed cell", "program": "dft", "known_error": "In 25 pure metals the vacancy's energy was 0.3 eV from the measured one on average and up to 1.1 eV off, and five vacancies other than O's in compounds with a gap were 0.2 to 1.1 eV too low; no alloy or metallic compound was checked, and of magnetic compounds only two oxides, whose O vacancies were 0.3 and 0.9 eV too high."}, "notes": ["It is in a supercell of 63 atoms that repeats every 13.0 Å.", "In the compound the chemical potential of Bi is at most its element's, and wherever it is lower, the vacancy costs less by as much.", "This functional tends to spread holes that may really be localised, with a distortion and a deep level, and no starting structure was made to localise a single one.", "Only the neutral defect was calculated, though in a crystal with a gap a charged one may cost less.", "The values leave out spin–orbit coupling.", "The remaining notes are on the crystal's structure and ground state.", "Without spin–orbit coupling, the gap in r²SCAN+rVV10 of a compound of Pb, Bi or Po can be far wider than the real one, as it is in PbTe and Bi₂Te₃.", "With spin–orbit coupling a gap in r²SCAN+rVV10 is usually too narrow, so it needn't be nearer the real one than the gap without."], "caution": "Some of these results are doubtful; see the notes after them.", "values": {"formation_energy_with_its_atom_put_in_its_element_eV": 1.42, "the_same_with_no_atom_moved_eV": 2.53, "element_as": "rhombohedral Bi (space group R-3m)", "change_of_net_moment_muB": null}, "structure": {"cell": {"a": 4.335, "c": 41.922}, "sites": [["Bi", "6c", 0, 0, 0.4225], ["Ge", "3a", 0, 0, 0], ["Te", "6c", 0, 0, 0.1308], ["Te", "6c", 0, 0, 0.294]], "relaxed_in": "r²SCAN+rVV10", "starting_structure": "a calculated one from the Materials Project"}, "ground_state": {"method": "r²SCAN+rVV10", "program": "dft", "energy_above_hull_meV_per_atom": 22, "magnetic_order": "none"}, "notes_on_the_results": {"notes": ["Relaxing moves the nearest atoms: 6 Te by 0.01 to 0.17 Å inwards. One Ge atom moves into the empty site and leaves its own, so the defect is an antisite, 4.5 Å from a vacancy of Ge. The distances that shorten by 0.4 Å or more, to under 3.6 Å, are 2 Ge–Te from 6.99 to 2.76 Å, 1 Ge–Te from 5.48 to 2.78 Å and 1 Ge–Te from 5.27 to 3.37 Å.", "It has no moment in this cell, where both spins share an odd number of electrons equally, though a lone vacancy would have at least one unpaired. The crystal's gap in r²SCAN+rVV10 is 0.79 eV, and the vacancy leaves 3.0 holes in the valence band or near it. Electrons or holes crowd the band of so small a cell, and an estimate of that, 0.37 eV, has been taken off the energy. Even so, the vacancy's energy can lie 0.5 eV from a lone one's.", "A learned potential (PET-OMat) gave DFT its first guess, and found no other low minimum by pushing the atoms around this vacancy. Three further starting structures for DFT had a new bond between two of the vacancy's anions. Those gave no clearly lower form. The potential also relaxed nearby atoms of other elements into the empty site. Only its lowest result was a further starting structure for DFT, with one Ge moved in from 4.5 Å away. That led to the lowest form. No run began with a new bond between the anions around the site that the Ge left, which might lower the form with the moved Ge. A form with the site still empty could persist behind a barrier, which wasn't calculated. Such a search can miss a still lower form. Also relaxed: the same site from its first guess, 0.60 eV higher (its largest move is Bi's 0.16 Å); the same site from a starting structure with bonded anions, 0.75 eV higher (its largest move is Te's 2.63 Å, its shortest new contact is Te–Te at 2.81 Å and its highest filled level lies about 0.3 eV above the valence band). Part of that comparison is only on the relaxation's coarser k-points. A hybrid might put the form with bonded anions lowest, since a functional without exact exchange favours holes that are spread out. HSE with 34.5% exact exchange and spin–orbit coupling puts the Te–Te pair of CdTe's Cd vacancy 0.52 eV under the tetrahedral form (Kavanagh et al., arXiv:2103.00984)."]}, "run_times": {"this_property": ["The learned potential PET-OMat, relaxations of a supercell with a vacancy (62 atoms, 1 defect position): 33 s on 16 vCPUs (AMD EPYC).", "r²SCAN+rVV10 relaxation in a fixed cell, 7 runs (6 k-points): from 70 s (62 atoms, 7 steps) to 3.2 min (62 atoms, spin-polarised, 7 steps) on 16 vCPUs, summing to 14 min.", "r²SCAN+rVV10 single point, 15 runs (62 atoms): from 41 s (6 k-points) to 2.6 min (6 k-points, spin-polarised) on 16 vCPUs, summing to 24 min.", "r²SCAN+rVV10 single point, 2 runs (7 atoms): 13 s (243 k-points) and 24 s (54 k-points) on 4 vCPUs.", "Together these used 10 vCPU-hours.", "Its runs, timed or not, include those on the perfect crystal, but not any shared ones behind its element's energy.", "Besides those, the learned potential PET-OMat, relaxations with an atom of another element moved into the empty site: 6 min on 16 vCPUs (AMD EPYC), for 64 vacancies at once."]}}